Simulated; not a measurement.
{"formula": "HgZrSe2", "space_group": "R-3m", "property": "refractive index and optical absorption", "method": {"name": "r²SCAN+rVV10 by independent particles, moved to HSE06's gap, without excitons, local fields, phonons or spin–orbit coupling", "program": "dft", "known_error": "In our tests on 54 crystals with direct gaps over 1.2 eV, it missed the refractive index measured below the gap by 3% on average, while Abbe numbers were about a quarter too high, and absorption near the edge was often only half the measured."}, "notes": ["Coordinates of k are in the reciprocal axes of the conventional cell."], "caution": "The crystal's structure or ground state is in some doubt; see the notes after the results.", "structure": {"cell": {"a": 3.749, "c": 26.48}, "sites": [["Hg", "3a", 0, 0, 0], ["Zr", "3b", 0, 0, 0.5], ["Se", "6c", 0, 0, 0.2268]], "relaxed_in": "r²SCAN+rVV10", "starting_structure": "a calculated one from the Alexandria database"}, "values": {"refractive_index_at_long_wavelengths": 3.65, "electronic_permittivity": 13.3, "refractive_index_at_589_nm": 4.19, "refractive_index_at_589_nm_by_polarisation": {"across c": 4.72, "along c": 2.88}, "birefringence_at_long_wavelengths": 0.141, "birefringence_at_589_nm": 1.836, "abbe_number": null, "onset_of_direct_absorption_at_1_per_μm_eV": 0.58, "onset_above_band_gap_eV": 0.01, "onset_of_direct_absorption_at_10_per_μm_eV": 1.57, "direct_absorption_at_589_nm_per_μm": 33, "efficiency_of_an_ideal_solar_cell_0.5_μm_thick_by_direct_absorption_percent": 17.4}, "ground_state": {"method": "r²SCAN+rVV10", "program": "dft", "energy_above_hull_meV_per_atom": 42, "magnetic_order": "none"}, "notes_on_the_results": {"notes": ["Every transition is moved up by 0.17 eV, which makes the least direct gap 0.57 eV, as in HSE06. That is also its band gap.", "The transition across r²SCAN+rVV10's least direct gap, at the zone-boundary point k = (0.5, 0, 0.5), is allowed: its Kane energy 2|p|²/m is 1.04 eV, as a mean over polarisations (0.66 across c and 1.8 along c).", "The polarisations' onsets lie close together: their spread, from where one reaches 1 per μm to where all do, is 0.03 eV.", "Up to 8 eV, the mean ε₂, smoothed by 0.1 eV, has peaks of 18 at 2.3 eV, 7.9 at 3.2 eV and 9.9 at 4.9 eV.", "Light of 589 nm lies above the direct gap, so the index there is the real part of a complex one, which we haven't tested and which can change fast with the wavelength. The mean index doesn't rise from 656 nm to 486, where it is 4.09 and 2.22, so it has no Abbe number.", "Sunlight (AM1.5G) offers 64.0 mA/cm² above the band gap of 0.57 eV, of which a film 500 nm thick on a mirror, with no reflection at its front, absorbs 63.0. With only the radiative loss of a perfect absorber with that gap, a film's efficiency would be 17.4%.", "The onsets share the error of HSE06's gap. In our tests on 27 semiconductors to which it gave under 1 eV, HSE06 missed the measured gap by 0.2 eV on average.", "The remaining notes are on the crystal's structure and ground state.", "The crystal's strongest bonds, judged by their lengths, formed layers before its relaxation, and now form a three-dimensional network.", "In r²SCAN+rVV10, a gap as narrow as this crystal's is often half the real one, or less."]}, "run_times": {"this_property": ["HSE06 single point with band energies (4 atoms, 147 k-points, bands at 4 k-points): 12 s on 16 vCPUs (Intel Xeon).", "r²SCAN+rVV10 single point with independent-particle optics (4 atoms, 432 k-points, 58 bands, k·p interpolation between the k-points): 25 s on 4 vCPUs (AMD EPYC).", "r²SCAN+rVV10 single point with independent-particle optics (4 atoms, 432 k-points, 1 k-point for the optics, 11 empty bands): 13 s on 4 vCPUs (AMD EPYC).", "Together these used 5.7 vCPU-minutes."]}}